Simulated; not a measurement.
{"formula": "TiGeO4", "space_group": "Cmmm", "property": "electric field gradients and quadrupole couplings", "method": {"name": "r²SCAN", "program": "dft", "known_error": "In our tests on 74 crystals, 83 quadrupole couplings of various elements lay typically 10% from the measured ones, and within 25% four times in five, though small ones can be far off."}, "notes": ["The gradients are for atoms at rest. Vzz is the tensor's principal value of largest size. A coupling is the size of eQVzz/h, for the isotope's tabulated quadrupole moment Q (Stone, IAEA, INDC(NDS)-0833, 2021). A site's number counts its element's sites in the structure's order.", "The remaining notes are on the crystal's structure and ground state.", "The gap in r²SCAN is typically 20 to 30% too narrow, by our tests."], "structure": {"cell": {"a": 6.384, "b": 6.42, "c": 2.894}, "sites": [["Ti", "2a", 0, 0, 0], ["Ge", "2c", 0.5, 0, 0.5], ["O", "4h", 0.2001, 0, 0.5], ["O", "4i", 0, 0.3099, 0]], "relaxed_in": "r²SCAN", "starting_structure": "a calculated one, made by putting other elements into a structure from the Materials Project or the Crystallography Open Database and relaxing it with the learned potential PET-OMat"}, "values": {"sites": {"Ti": {"Vzz_1e21_V_per_m2": 2.23, "asymmetry": 0.44, "Vzz_axis": "along b (towards a neighbouring O)", "isotope": "49Ti", "quadrupole_coupling_size_MHz": 13.3, "highest_NQR_line_MHz": 2.79}, "Ge": {"Vzz_1e21_V_per_m2": -3.84, "asymmetry": 0.6, "isotope": "73Ge", "quadrupole_coupling_size_MHz": 18.2, "highest_NQR_line_MHz": 2.94}, "O1": {"Vzz_1e21_V_per_m2": 6.7, "asymmetry": 0.4, "isotope": "17O", "quadrupole_coupling_size_MHz": 4.15, "highest_NQR_line_MHz": 1.21}, "O2": {"Vzz_1e21_V_per_m2": -10.1, "asymmetry": 0.46, "isotope": "17O", "quadrupole_coupling_size_MHz": 6.28, "highest_NQR_line_MHz": 1.81}}}, "ground_state": {"method": "r²SCAN", "program": "dft", "energy_above_hull_meV_per_atom": 15, "magnetic_order": "none"}, "run_times": {"this_property": ["r²SCAN single point with electric field gradients (6 atoms, 576 k-points): 7 s on 4 vCPUs (AMD EPYC)."]}}